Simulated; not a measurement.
{"material": "amorphous In₄₄Sn₂₉Zn₂₁W₆ oxide", "family": "amorphous oxide semiconductors", "design": {"base": "In", "second": "Zn", "second_percent": 21, "third": "Sn", "third_percent": 29, "fourth": "W", "fourth_percent": 6}, "nominal_atomic_percent": {"In": 16.73, "O": 61.98, "Sn": 11.03, "W": 2.28, "Zn": 7.98}, "method": "One cell of this glass, which learned potentials quenched from the melt and DFT then relaxed. One cell's values scatter about the glass's. Springs kept the hot anions from pairing. So fast a quench leaves more disorder than a real glass has, and the composition may really crystallise or unmix. VASP then calculated the cells in r²SCAN+rVV10 at one k-point, without spin. A cell counts as relaxed if no force is over 0.15 eV/Å. A learned potential proposes how the ions follow a strain or a field, and directions in which it slides are pinned. That can leave one cell's modulus a fifth too high. The moduli are Voigt's averages, an upper bound. Neighbours are counted within 1.32 times the cation's usual distance to its three nearest anions, and their means are over the cations. The mean bond length averages each kind of bond's median. The formation energy is from the elements' crystals and molecules, whose runs had their own cutoff and k-meshes, with no correction. The electrons' responses are plain r²SCAN's. ε∞ is from our DFT code, by perturbation theory on a 3×3×3 mesh, with the cells as VASP had relaxed them. The ions' part of κ is VASP's, with Born charges from a finite field at one k-point. The spectrum is VASP's, of independent electrons on a 3×3×3 mesh, with the empty bands raised by HSE06's shift. Tauc's line is fitted where α is 30,000 to 200,000 per cm, and no gap is given where it ends well below the cells' lowest transitions. The index is at 633 nm, from our DFT code's ε∞, with that spectrum's dispersion.", "check_against_measurements": {"summary": "Against measurements on dense films and bulk glasses of oxides and oxynitrides, this method's mean error, and its root-mean-square error in a change, were: density 1% low and 5% (45 cases); Young's modulus 18% low and 21% (29 cases); index 1% high and 3% (34 cases); dielectric constant κ 3% low and 37% (76 cases); Tauc gap 13% low and 23% (31 cases, and 1 with no value). Over amorphous materials of all sorts, they were 1% high and 2% for 50 bond lengths, and 1% high and 13% for 53 coordination numbers. No formation energy or thermal conductivity was compared. Those cases had ε∞ from VASP's finite field at one k-point, so the index and κ with our DFT code's ε∞ haven't been compared with measurements.", "properties": {"density": {"bar": "met", "least_change_taken_as_resolved": "12%"}, "Young's modulus": {"bar": "missed, with an error in a change of 21% (23% among films), against a bar of 11% and 64% for predicting no change", "least_change_taken_as_resolved": "26%"}, "refractive index": {"bar": "missed, with an error in a change of 4.1% among films, against a bar of 3.5% and 19% for predicting no change", "least_change_taken_as_resolved": "7%"}, "dielectric constant κ": {"bar": "missed, with an error in a change of 37% (45% among films), against a bar of 15% and 90% for predicting no change", "least_change_taken_as_resolved": "57%"}, "mean bond length": {"bar": "missed, with an error in a change of 2.7% among films, against a bar of 2% and 22% for predicting no change", "least_change_taken_as_resolved": "4%"}, "mean coordination number": {"bar": "missed, with an error in a change of 13% (15% among films), against a bar of 10% and 69% for predicting no change", "least_change_taken_as_resolved": "17%"}}}, "atoms_in_the_cell": {"In": 18, "O": 63, "Sn": 11, "W": 2, "Zn": 8}, "density_g_per_cm3": 6.787, "youngs_modulus_gpa": 120.851, "mean_coordination": 5.41, "mean_bond_length_angstrom": 2.09, "formation_energy_ev_per_atom": -1.797, "static_dielectric_constant": 17.636, "refractive_index": 2.169, "bulk_modulus_gpa": 106.469, "shear_modulus_gpa": 46.097, "electronic_dielectric_constant": 4.461, "hse06_gap_between_levels_at_gamma_ev": 2.393, "failures": [], "structure_from_the_learned_potential": {"cubic_cell_side_angstrom": 10.899, "positions_angstrom": {"In": [[3.728, 0.472, 4.78], [3.359, 2.967, 7.186], [9.127, 3.346, 2.928], [8.829, 10.127, 1.941], [10.029, 8.593, 5.101], [6.361, 3.032, 5.446], [6.875, 3.941, 8.625], [6.062, 0.98, 2.245], [1.025, 5.955, 7.041], [8.296, 6.969, 1.927], [0.748, 0.274, 6.366], [1.091, 0.297, 3.148], [3.688, 3.361, 3.243], [0.741, 3.081, 9.018], [5.742, 6.76, 10.398], [3.537, 6.586, 2.22], [5.941, 9.052, 4.122], [9.617, 6.13, 9.524]], "O": [[5.146, 1.984, 4.12], [7.421, 3.068, 10.47], [2.811, 1.756, 9.248], [7.27, 1.284, 6.065], [1.21, 10.722, 8.597], [2.162, 8.561, 2.292], [7.53, 9.307, 6.482], [9.295, 2.485, 4.764], [7.913, 4.377, 6.225], [4.63, 7.902, 1.026], [5.125, 10.115, 5.695], [5.975, 4.974, 4.598], [1.956, 6.392, 0.622], [3.185, 9.363, 7.381], [3.84, 6.778, 9.366], [2.819, 1.041, 6.685], [4.739, 2.401, 1.365], [2.393, 1.772, 3.752], [4.758, 4.888, 2.158], [7.066, 5.761, 0.785], [3.491, 4.111, 5.357], [10.47, 0.41, 1.847], [0.862, 8.987, 10.711], [3.303, 9.673, 10.003], [0.765, 7.268, 5.126], [1.978, 10.112, 4.798], [0.129, 5.997, 2.314], [4.863, 0.422, 8.288], [7.218, 2.889, 2.405], [5.387, 3.392, 7.289], [2.239, 4.373, 8.27], [5.214, 10.741, 0.493], [8.565, 2.655, 8.161], [0.243, 2.148, 7.144], [7.748, 0.578, 0.642], [2.244, 4.929, 2.91], [9.723, 7.201, 0.413], [5.766, 6.964, 6.656], [8.838, 7.043, 6.101], [9.892, 8.454, 2.826], [2.97, 6.753, 6.548], [0.192, 4.617, 5.623], [8.762, 5.35, 3.333], [0.139, 3.308, 2.179], [7.474, 8.776, 1.003], [10.284, 10.703, 4.656], [9.711, 10.557, 10.009], [6.153, 8.474, 9.114], [2.374, 3.751, 0.333], [10.59, 2.07, 10.401], [4.11, 7.388, 4.164], [7.493, 5.953, 8.825], [10.606, 9.458, 6.932], [8.979, 8.067, 8.872], [7.398, 10.652, 3.432], [7.229, 7.531, 3.739], [0.677, 7.26, 8.683], [4.555, 10.256, 3.004], [10.784, 4.774, 10.768], [10.379, 4.725, 8.127], [7.373, 0.173, 8.907], [5.24, 4.585, 10.104], [2.3, 0.364, 1.138]], "Sn": [[0.457, 7.811, 1.43], [6.779, 9.943, 10.451], [10.65, 9.168, 8.9], [4.43, 5.871, 5.505], [3.63, 9.685, 1.238], [7.502, 7.659, 7.616], [7.712, 5.927, 4.899], [6.133, 3.938, 0.98], [6.405, 10.802, 7.127], [9.705, 3.44, 6.558], [8.7, 1.513, 9.881]], "W": [[0.995, 4.604, 1.251], [3.117, 10.736, 8.553]], "Zn": [[3.362, 4.889, 9.798], [2.2, 7.622, 9.914], [2.456, 8.25, 5.05], [4.239, 7.768, 7.758], [8.569, 0.653, 4.8], [0.699, 5.564, 4.103], [3.29, 1.863, 0.237], [0.492, 0.299, 0.095]]}}, "structure_relaxed_by_dft": {"cubic_cell_side_angstrom": 10.885, "positions_angstrom": {"In": [[3.728, 0.46, 4.778], [3.353, 2.971, 7.152], [9.129, 3.321, 2.911], [8.819, 10.11, 1.928], [10.025, 8.58, 5.095], [6.384, 3.024, 5.424], [6.864, 3.932, 8.613], [6.053, 0.981, 2.25], [1.025, 5.953, 7.031], [8.292, 6.954, 1.929], [0.749, 0.279, 6.351], [1.085, 0.318, 3.132], [3.685, 3.353, 3.243], [0.75, 3.076, 9.012], [5.746, 6.756, 10.382], [3.539, 6.582, 2.212], [5.93, 9.031, 4.107], [9.597, 6.116, 9.522]], "O": [[5.137, 1.972, 4.126], [7.432, 3.072, 10.468], [2.804, 1.746, 9.227], [7.247, 1.266, 6.06], [1.188, 10.728, 8.619], [2.169, 8.542, 2.285], [7.551, 9.298, 6.472], [9.239, 2.492, 4.768], [7.904, 4.383, 6.239], [4.628, 7.898, 1.014], [5.114, 10.069, 5.698], [5.971, 4.966, 4.597], [1.952, 6.378, 0.616], [3.116, 9.354, 7.356], [3.853, 6.779, 9.352], [2.815, 1.032, 6.682], [4.734, 2.402, 1.365], [2.383, 1.779, 3.768], [4.765, 4.889, 2.162], [7.066, 5.752, 0.784], [3.467, 4.122, 5.338], [10.441, 0.43, 1.841], [0.843, 8.985, 10.712], [3.283, 9.631, 9.986], [0.772, 7.253, 5.126], [1.974, 10.102, 4.776], [0.117, 5.979, 2.304], [4.849, 0.397, 8.276], [7.203, 2.888, 2.422], [5.381, 3.391, 7.262], [2.236, 4.371, 8.247], [5.189, 10.741, 0.477], [8.548, 2.638, 8.145], [0.245, 2.141, 7.141], [7.724, 0.583, 0.653], [2.244, 4.924, 2.889], [9.706, 7.2, 0.41], [5.771, 6.96, 6.642], [8.839, 7.03, 6.091], [9.885, 8.445, 2.826], [2.978, 6.749, 6.556], [0.196, 4.6, 5.616], [8.746, 5.325, 3.327], [0.164, 3.276, 2.184], [7.458, 8.753, 0.989], [10.279, 10.693, 4.642], [9.669, 10.539, 9.997], [6.139, 8.479, 9.078], [2.372, 3.739, 0.31], [10.572, 2.071, 10.387], [4.114, 7.384, 4.157], [7.472, 5.947, 8.819], [10.596, 9.447, 6.925], [8.967, 8.053, 8.861], [7.387, 10.622, 3.428], [7.233, 7.521, 3.738], [0.685, 7.255, 8.675], [4.551, 10.247, 2.996], [10.755, 4.766, 10.761], [10.363, 4.72, 8.124], [7.346, 0.191, 8.9], [5.235, 4.567, 10.088], [2.293, 0.366, 1.146]], "Sn": [[0.458, 7.797, 1.431], [6.757, 9.94, 10.439], [10.633, 9.158, 8.894], [4.429, 5.87, 5.497], [3.62, 9.672, 1.233], [7.501, 7.643, 7.6], [7.708, 5.915, 4.893], [6.132, 3.934, 0.982], [6.398, 10.768, 7.122], [9.695, 3.435, 6.556], [8.683, 1.51, 9.87]], "W": [[1.001, 4.588, 1.251], [3.095, 10.725, 8.545]], "Zn": [[3.362, 4.89, 9.766], [2.208, 7.626, 9.897], [2.465, 8.253, 5.086], [4.247, 7.795, 7.753], [8.558, 0.635, 4.803], [0.701, 5.552, 4.095], [3.301, 1.86, 0.226], [0.492, 0.301, 0.085]]}}, "run_times": ["r²SCAN response to a field in our DFT code, 4 runs (97 to 102 atoms): 29 to 33 s each on one H100."]}